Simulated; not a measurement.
{"material": "amorphous SiO₂/largely crystalline HfO₂ with an oxide layer of 50% La and 50% Ta", "family": "dipole layers between amorphous silica and largely crystalline hafnia", "design": {"dopant": "La", "codopant": "Ta", "share": 50}, "added_cations_1e14_per_cm2": {"La": 3.63, "Ta": 3.63}, "method": "Learned potentials made this structure. NEP89 quenched the two films, and PET-MAD relaxed them, and then, with every mass set to 25 u, melted the middle of the stack at 5000 K, held it at 3200 K for 4.5 ps, cooled it to 1400 K in 9 ps and then to 100 K, and relaxed it. r²SCAN at 500 eV (PAW, Γ point, dipole correction) then relaxed it for up to 12 steps, towards 0.12 eV/Å. Atoms tagged 0 stayed where the potentials put them, and those tagged 2 moved as one body. The undoped stacks' and crystalline oxides' values were calculated beforehand in the DFT code, with the same PAW files. A threshold shift is the vacuum step of a blank, which is the same stack with a layer of HfO₂, less this stack's.", "check_against_measurements": "This method missed its check: for six elements, differences between mean shifts were 0.32 V off, where 0.25 was allowed and predicting no change gives 0.44. That supports a large change's direction, and not its size. The other quantities are unchecked.", "limits": "There is no silicon channel, gate metal or fixed charge, and the layer was put at the interface by hand. The potentials have no explicit long-range electrostatics. PET-MAD's energies favour large dipoles more than r²SCAN's do, so it probably exaggerates differences between layers. The slab's free faces can set its gap. The melt's height is fixed by an assumed volume for each oxide, which the added thickness mostly repeats.", "note": "This is one small glass. Its step scatters from glass to glass by 0.6 to 1.2 V, depending on the layer, so only the mean of many is a prediction. A state's shares are as the DFT code divides it among the atoms, and another division would give other shares.", "zero_of_the_shifts": "The blank only adds HfO₂ to HfO₂, which should shift nothing, yet its vacuum step lies 0.26 ± 0.05 V from that of the stack with no layer, for an unknown cause. So the zero of these shifts is unsure by about that much, and those from the blank were mostly more negative than the measured ones.", "threshold_shift_of_all_cells_V": {"mean": -0.384, "standard_error": 0.066, "cells": 128, "mean_from_the_stack_with_no_layer": -0.119}, "r2SCAN": {"vacuum_step_hafnia_less_silica_eV": -1.815, "slab_gap_eV": 3.574, "highest_filled_state_shares": {"O": 0.94, "Si": 0.02, "Hf": 0.0, "La": 0.03, "Ta": 0.0}, "lowest_empty_state_shares": {"O": 0.34, "Si": 0.01, "Hf": 0.02, "La": 0.05, "Ta": 0.59}, "threshold_shift_V": 0.197, "largest_force_left_eV_per_angstrom": 0.09, "dopants": {"La": {"effective_coordination_number": 5.47, "oxygen_bond_angstrom": 2.407, "share_of_its_oxygens_on_Si": 0.41, "share_of_its_oxygens_on_Hf": 0.35}, "Ta": {"effective_coordination_number": 4.46, "oxygen_bond_angstrom": 1.907, "share_of_its_oxygens_on_Si": 0.35, "share_of_its_oxygens_on_Hf": 0.35}}, "Si_O_Si_bridges": 42, "oxygens_on_one_Si": 12, "O_O_bonds": 0}, "structure_from_the_learned_potentials": {"cell_angstrom": [10.5, 10.5, 30.0], "elements": "O O O O Si O Si O O O O O Si O O Si Si Si O Si Si O O O Si O Si O O Si O O O Si O O O O O Si Si O O Si O O O O O Si Si O O O O O O Si Si O Si O O O Si Si O O Si O O Si O O Hf Hf O O O O O O O O O Hf Hf O Hf O Hf Hf Hf Hf O O Hf O Hf O O O O O O O O Hf Hf O Hf Hf Hf O O O Hf O O O O O O Hf O Hf O O O O O O Hf Hf O O O Hf O O O O Hf Hf O La Ta O O Ta O O Ta O O La O O O O O O O O La La O Ta", "tags": "101100001101111010111001000011101101111100010001011101000000111001010010112112121122211212111222212212111212222211222221211211111212212111122212111111111111111111111111", "positions_angstrom": [[1.862, 6.532, 10.265], [8.443, 6.073, 7.948], [6.014, 5.233, 12.338], [5.787, 0.083, 12.188], [9.724, 2.888, 8.43], [2.887, 0.908, 8.134], [4.263, 3.494, 7.102], [10.034, 6.24, 5.939], [0.659, 8.803, 10.341], [2.474, 10.172, 14.725], [4.219, 4.968, 6.435], [9.67, 6.545, 10.353], [3.373, 1.857, 9.416], [4.452, 7.321, 10.834], [0.257, 6.283, 14.871], [7.697, 0.242, 5.96], [2.017, 2.612, 12.129], [8.454, 5.959, 6.315], [6.681, 2.126, 10.79], [9.81, 3.853, 12.95], [0.566, 7.236, 10.861], [3.634, 6.554, 8.297], [2.22, 6.694, 6.133], [8.668, 3.021, 12.168], [1.938, 1.7, 7.048], [7.77, 4.581, 5.725], [6.352, 8.117, 6.219], [4.83, 7.526, 6.075], [3.917, 6.334, 13.275], [5.958, 0.666, 10.702], [7.791, 4.519, 10.113], [3.028, 2.708, 6.346], [8.906, 8.83, 9.089], [8.923, 5.47, 9.385], [8.655, 2.882, 7.242], [9.045, 2.127, 9.7], [5.918, 1.421, 14.511], [3.881, 5.046, 10.734], [1.31, 1.3, 12.883], [8.036, 2.985, 10.677], [7.491, 9.409, 8.603], [9.236, 10.458, 5.516], [0.541, 7.594, 8.033], [1.389, 0.835, 14.403], [6.641, 9.567, 5.487], [3.904, 3.24, 8.694], [10.012, 4.357, 9.064], [6.723, 10.023, 9.876], [6.643, 8.289, 7.802], [3.436, 6.386, 9.899], [4.69, 5.989, 11.876], [5.538, 9.383, 14.539], [7.672, 0.173, 7.594], [0.527, 7.33, 12.477], [0.144, 10.117, 7.801], [0.609, 8.67, 5.632], [5.844, 3.1, 6.931], [0.024, 8.908, 8.881], [0.727, 7.261, 6.433], [7.322, 1.73, 5.407], [9.971, 6.714, 13.547], [3.342, 2.992, 12.913], [0.774, 3.709, 12.274], [1.306, 0.767, 5.876], [0.179, 10.134, 6.17], [6.289, 0.069, 13.707], [0.671, 2.4, 7.849], [9.301, 5.398, 12.92], [3.73, 6.478, 6.699], [7.495, 7.1, 5.673], [4.514, 0.959, 10.089], [7.357, 3.101, 6.314], [1.427, 4.832, 16.807], [0.043, 0.056, 18.808], [7.475, 7.086, 24.164], [1.225, 3.572, 20.472], [2.702, 0.038, 19.005], [8.623, 1.836, 24.592], [5.115, 3.612, 19.04], [8.949, 3.587, 22.779], [7.664, 1.863, 20.658], [10.335, 8.764, 20.738], [3.372, 5.332, 24.59], [0.975, 3.583, 22.587], [0.936, 8.835, 24.545], [1.255, 0.059, 20.484], [9.098, 1.874, 19.14], [8.624, 8.834, 24.593], [6.538, 3.586, 20.47], [6.223, 3.588, 22.58], [3.948, 8.745, 19.204], [3.894, 1.841, 19.295], [1.315, 7.048, 20.454], [7.475, 3.586, 24.166], [3.378, 8.839, 24.589], [6.182, 8.837, 24.534], [4.814, 8.838, 23.059], [2.374, 1.882, 20.652], [10.066, 8.836, 23.07], [3.377, 1.836, 24.588], [7.706, 9.522, 16.444], [3.694, 3.586, 22.772], [8.102, 7.107, 18.937], [4.042, 9.116, 17.15], [5.246, 0.183, 19.001], [3.699, 7.086, 22.779], [10.415, 3.556, 18.997], [4.814, 1.838, 23.059], [7.478, 0.084, 24.166], [0.933, 1.837, 24.547], [10.066, 1.837, 23.071], [2.228, 3.584, 24.169], [6.585, 0.107, 20.506], [7.911, 10.337, 13.854], [8.947, 7.089, 22.774], [6.178, 5.337, 24.536], [2.228, 7.086, 24.17], [6.225, 7.084, 22.578], [0.977, 7.089, 22.586], [5.116, 5.35, 20.963], [3.698, 0.089, 22.772], [2.419, 5.259, 20.693], [2.38, 8.793, 20.695], [2.232, 0.085, 24.171], [2.668, 3.606, 18.69], [6.612, 7.11, 20.468], [7.903, 3.614, 18.861], [10.352, 1.768, 20.881], [5.139, 1.841, 20.95], [0.93, 5.34, 24.538], [5.256, 7.002, 18.98], [8.62, 5.339, 24.589], [4.811, 5.335, 23.061], [3.954, 5.357, 19.348], [6.182, 1.839, 24.533], [5.158, 8.838, 20.887], [10.36, 5.367, 20.893], [9.097, 5.286, 19.21], [7.687, 8.867, 20.648], [8.95, 0.086, 22.78], [0.976, 0.085, 22.59], [6.225, 0.085, 22.58], [9.083, 8.89, 19.076], [10.062, 5.339, 23.065], [9.015, 2.03, 17.043], [5.31, 3.689, 13.876], [0.566, 6.531, 16.728], [2.258, 2.217, 10.55], [7.092, 3.818, 15.627], [8.787, 3.633, 16.136], [8.931, 7.839, 14.073], [0.174, 6.823, 18.718], [8.969, 9.405, 15.157], [10.056, 8.441, 16.724], [0.001, 0.114, 14.998], [3.682, 8.062, 14.658], [3.752, 1.783, 17.211], [9.281, 5.273, 17.038], [2.78, 7.041, 18.962], [2.046, 7.577, 16.369], [9.762, 3.401, 14.521], [3.902, 4.22, 15.818], [7.64, 5.331, 20.694], [1.649, 2.045, 15.52], [5.687, 0.222, 16.642], [1.642, 9.898, 16.978], [7.978, 0.095, 18.899], [2.626, 3.298, 16.645]]}, "structure_after_r2SCAN": {"cell_angstrom": [10.5, 10.5, 30.0], "elements": "O O O O Si O Si O O O O O Si O O Si Si Si O Si Si O O O Si O Si O O Si O O O Si O O O O O Si Si O O Si O O O O O Si Si O O O O O O Si Si O Si O O O Si Si O O Si O O Si O O Hf Hf O O O O O O O O O Hf Hf O Hf O Hf Hf Hf Hf O O Hf O Hf O O O O O O O O Hf Hf O Hf Hf Hf O O O Hf O O O O O O Hf O Hf O O O O O O Hf Hf O O O Hf O O O O Hf Hf O La Ta O O Ta O O Ta O O La O O O O O O O O La La O Ta", "tags": "101100001101111010111001000011101101111100010001011101000000111001010010112112121122211212111222212212111212222211222221211211111212212111122212111111111111111111111111", "positions_angstrom": [[1.887, 6.575, 10.276], [8.443, 6.073, 7.948], [6.009, 4.953, 12.22], [5.848, 0.042, 12.163], [9.724, 2.888, 8.43], [2.887, 0.908, 8.134], [4.263, 3.494, 7.102], [10.034, 6.24, 5.939], [0.641, 8.806, 10.352], [2.662, 10.054, 14.706], [4.219, 4.968, 6.435], [9.675, 6.54, 10.351], [3.386, 1.85, 9.409], [4.539, 7.152, 10.846], [0.392, 6.123, 14.843], [7.697, 0.242, 5.96], [2.082, 2.504, 12.143], [8.454, 5.959, 6.315], [6.695, 2.112, 10.78], [9.854, 3.722, 12.985], [0.565, 7.236, 10.86], [3.634, 6.554, 8.297], [2.22, 6.694, 6.133], [8.694, 2.94, 12.175], [1.938, 1.7, 7.048], [7.77, 4.581, 5.725], [6.352, 8.117, 6.219], [4.83, 7.526, 6.075], [4.009, 6.117, 13.267], [5.974, 0.659, 10.687], [7.811, 4.502, 10.126], [3.028, 2.708, 6.346], [8.904, 8.825, 9.082], [8.924, 5.468, 9.384], [8.655, 2.882, 7.242], [9.059, 2.119, 9.697], [6.096, 1.244, 14.48], [3.785, 4.939, 10.692], [1.433, 1.149, 12.869], [8.055, 2.967, 10.682], [7.491, 9.409, 8.603], [9.236, 10.458, 5.516], [0.541, 7.594, 8.033], [1.534, 0.678, 14.385], [6.641, 9.567, 5.487], [3.904, 3.24, 8.694], [10.012, 4.357, 9.064], [6.721, 10.006, 9.869], [6.643, 8.289, 7.802], [3.441, 6.335, 9.896], [4.698, 5.768, 11.825], [5.694, 9.202, 14.44], [7.672, 0.173, 7.594], [0.544, 7.28, 12.482], [0.144, 10.117, 7.801], [0.609, 8.67, 5.632], [5.844, 3.1, 6.931], [0.024, 8.908, 8.881], [0.727, 7.261, 6.433], [7.322, 1.73, 5.407], [10.052, 6.58, 13.558], [3.424, 2.885, 12.903], [0.825, 3.568, 12.336], [1.306, 0.767, 5.876], [0.179, 10.134, 6.17], [6.446, -0.093, 13.637], [0.671, 2.4, 7.849], [9.378, 5.276, 12.924], [3.73, 6.478, 6.699], [7.495, 7.1, 5.673], [4.529, 0.952, 10.083], [7.357, 3.101, 6.314], [1.647, 4.693, 16.828], [0.324, -0.204, 18.806], [7.804, 6.788, 24.129], [1.502, 3.296, 20.432], [2.975, -0.256, 18.999], [8.952, 1.538, 24.556], [5.372, 3.313, 18.993], [9.278, 3.289, 22.744], [7.949, 1.59, 20.591], [10.648, 8.49, 20.739], [3.701, 5.034, 24.554], [1.304, 3.285, 22.551], [1.265, 8.537, 24.509], [1.546, -0.223, 20.465], [9.379, 1.56, 19.093], [8.953, 8.536, 24.557], [6.814, 3.297, 20.409], [6.552, 3.29, 22.544], [4.213, 8.455, 19.148], [4.148, 1.559, 19.268], [1.612, 6.767, 20.418], [7.804, 3.288, 24.13], [3.707, 8.542, 24.553], [6.511, 8.539, 24.498], [5.143, 8.54, 23.023], [2.664, 1.608, 20.633], [10.395, 8.538, 23.034], [3.706, 1.538, 24.553], [7.828, 9.439, 16.373], [4.023, 3.288, 22.736], [8.344, 6.816, 18.916], [4.23, 8.85, 17.099], [5.519, -0.081, 18.942], [4.028, 6.789, 22.744], [10.681, 3.264, 18.956], [5.143, 1.54, 23.023], [7.807, -0.213, 24.13], [1.262, 1.54, 24.511], [10.395, 1.539, 23.036], [2.557, 3.287, 24.134], [6.874, -0.194, 20.447], [8.07, 10.153, 13.743], [9.276, 6.791, 22.738], [6.506, 5.039, 24.501], [2.557, 6.788, 24.134], [6.554, 6.787, 22.542], [1.306, 6.791, 22.55], [5.413, 5.057, 20.914], [4.027, -0.209, 22.737], [2.717, 4.984, 20.676], [2.69, 8.496, 20.665], [2.561, -0.212, 24.135], [2.9, 3.358, 18.688], [6.888, 6.822, 20.423], [8.164, 3.351, 18.773], [10.65, 1.487, 20.853], [5.432, 1.546, 20.909], [1.259, 5.042, 24.502], [5.518, 6.716, 18.938], [8.949, 5.041, 24.553], [5.14, 5.038, 23.025], [4.222, 5.077, 19.311], [6.511, 1.541, 24.497], [5.457, 8.557, 20.83], [10.663, 5.078, 20.852], [9.365, 5.01, 19.19], [7.982, 8.562, 20.64], [9.279, -0.212, 22.744], [1.305, -0.213, 22.554], [6.554, -0.213, 22.544], [9.386, 8.568, 19.07], [10.391, 5.041, 23.029], [9.242, 1.736, 17.014], [5.436, 3.484, 13.855], [0.717, 6.367, 16.695], [2.274, 2.174, 10.549], [7.191, 3.571, 15.726], [8.889, 3.395, 16.222], [8.988, 7.648, 14.139], [0.398, 6.637, 18.719], [9.089, 9.271, 15.113], [10.176, 8.242, 16.768], [0.168, -0.088, 14.962], [3.828, 7.889, 14.583], [3.829, 1.502, 17.195], [9.496, 5.053, 17.032], [3.037, 6.751, 18.906], [2.181, 7.43, 16.303], [9.792, 3.261, 14.553], [4.101, 3.956, 15.855], [7.929, 5.029, 20.665], [1.763, 1.898, 15.498], [5.76, 0.043, 16.546], [1.844, 9.718, 16.956], [8.282, -0.224, 18.894], [2.763, 3.104, 16.651]]}, "run_times": ["melt and quench of 2 cells with the learned potential PET-MAD, 64 runs (168 atoms): 2,310 to 6,753 s each on 4 vCPUs (AMD EPYC, Intel Xeon).", "r²SCAN relaxation, 128 runs (168 atoms): 128 to 709 s each on 16 vCPUs (AMD EPYC, Intel Xeon).", "HSE06 single point, 4 runs (168 atoms): 451 to 754 s each on 16 vCPUs (AMD EPYC)."]}